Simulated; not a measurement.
{"formula": "Bi12MnO20", "space_group": "C2", "property": "electric field gradients and quadrupole couplings", "method": {"name": "r²SCAN+U (U = 1.7 eV on Mn)", "program": "dft", "known_error": "In our tests on 74 crystals, none a known magnet or with a U, 83 quadrupole couplings lay typically 10% from the measured ones, but small ones can be far off, and in four salts with nearly degenerate d orbitals Fe's Mössbauer splittings were mostly 1.6 to 3 times too large."}, "notes": ["The gradients are for atoms at rest. Vzz is the tensor's principal value of largest size. A coupling is the size of eQVzz/h, for the isotope's tabulated quadrupole moment Q (Stone, IAEA, INDC(NDS)-0833, 2021, and for Bi arXiv:2503.19488). A site's number counts its element's sites in the structure's order. The gradients are calculated with harder PAW data than usual, which can change the gradients at elements other than Bi by about a tenth.", "Spin–orbit coupling is left out, which can move the gradients at and beside Bi. In our tests it moved some heavy elements' by next to nothing, and Bi's in Bi₂Se₃ by over half.", "The gradients are those of the magnetic state, whose order, uneven filling of the orbitals or slight distortion can give a site a gradient or an asymmetry that the structure's symmetry forbids. Where it makes a site's atoms differ, the largest is given. An NQR line leaves out the hyperfine field of that order, which would split it.", "The remaining notes are on the crystal's structure and ground state.", "In our tests on oxides, the gap in r²SCAN with a U missed measured ones by 0.5 eV on average, and was about as often too wide as too narrow.", "r²SCAN+U can choose the wrong magnetic order, or give one to a crystal that really has none."], "caution": "Some of these results are doubtful; see the notes after them.", "values": {"sites": {"Bi1": {"Vzz_1e21_V_per_m2": -61.6, "asymmetry": 0.24, "Vzz_axis": "at 22° to its shortest bond (to O)", "isotope": "209Bi", "quadrupole_coupling_size_MHz": 629, "highest_NQR_line_MHz": 104}, "Bi2": {"Vzz_1e21_V_per_m2": -66.8, "asymmetry": 0.17, "Vzz_axis": "at 21° to its shortest bond (to O)", "isotope": "209Bi", "quadrupole_coupling_size_MHz": 681, "highest_NQR_line_MHz": 113}, "Bi3": {"Vzz_1e21_V_per_m2": -57.5, "asymmetry": 0.26, "Vzz_axis": "at 26° to its shortest bond (to O)", "isotope": "209Bi", "quadrupole_coupling_size_MHz": 586, "highest_NQR_line_MHz": 97.2}, "Bi4": {"Vzz_1e21_V_per_m2": -62.9, "asymmetry": 0.22, "Vzz_axis": "at 22° to its shortest bond (to O)", "isotope": "209Bi", "quadrupole_coupling_size_MHz": 642, "highest_NQR_line_MHz": 107}, "Bi5": {"Vzz_1e21_V_per_m2": -60.4, "asymmetry": 0.28, "Vzz_axis": "at 27° to its shortest bond (to O)", "isotope": "209Bi", "quadrupole_coupling_size_MHz": 617, "highest_NQR_line_MHz": 102}, "Bi6": {"Vzz_1e21_V_per_m2": -61.1, "asymmetry": 0.16, "Vzz_axis": "at 20° to its shortest bond (to O)", "isotope": "209Bi", "quadrupole_coupling_size_MHz": 623, "highest_NQR_line_MHz": 104}, "Mn": {"Vzz_1e21_V_per_m2": -8.55, "asymmetry": 0.95, "isotope": "55Mn", "quadrupole_coupling_size_MHz": 68.3, "highest_NQR_line_MHz": 18.2}, "O1": {"Vzz_1e21_V_per_m2": 5.93, "asymmetry": 0.61, "isotope": "17O", "quadrupole_coupling_size_MHz": 3.67, "highest_NQR_line_MHz": 1.04}, "O2": {"Vzz_1e21_V_per_m2": 6.5, "asymmetry": 0.72, "isotope": "17O", "quadrupole_coupling_size_MHz": 4.02, "highest_NQR_line_MHz": 1.11}, "O3": {"Vzz_1e21_V_per_m2": 7.63, "asymmetry": 0.28, "isotope": "17O", "quadrupole_coupling_size_MHz": 4.72, "highest_NQR_line_MHz": 1.4}, "O4": {"Vzz_1e21_V_per_m2": 2.33, "asymmetry": 0.97, "isotope": "17O", "quadrupole_coupling_size_MHz": 1.44, "highest_NQR_line_MHz": 0.383}, "O5": {"Vzz_1e21_V_per_m2": 5.96, "asymmetry": 0.77, "isotope": "17O", "quadrupole_coupling_size_MHz": 3.69, "highest_NQR_line_MHz": 1.01}, "O6": {"Vzz_1e21_V_per_m2": 6.2, "asymmetry": 0.74, "isotope": "17O", "quadrupole_coupling_size_MHz": 3.84, "highest_NQR_line_MHz": 1.06}, "O7": {"Vzz_1e21_V_per_m2": -6.11, "asymmetry": 0.09, "isotope": "17O", "quadrupole_coupling_size_MHz": 3.78, "highest_NQR_line_MHz": 1.13}, "O8": {"Vzz_1e21_V_per_m2": -6.35, "asymmetry": 0.08, "isotope": "17O", "quadrupole_coupling_size_MHz": 3.93, "highest_NQR_line_MHz": 1.18}, "O9": {"Vzz_1e21_V_per_m2": 5.91, "asymmetry": 0.92, "isotope": "17O", "quadrupole_coupling_size_MHz": 3.66, "highest_NQR_line_MHz": 0.98}, "O10": {"Vzz_1e21_V_per_m2": 6.31, "asymmetry": 0.76, "isotope": "17O", "quadrupole_coupling_size_MHz": 3.9, "highest_NQR_line_MHz": 1.07}}}, "structure": {"cell": {"a": 14.441, "b": 10.194, "c": 10.191, "beta": 134.83}, "sites": [["Bi", "4c", 0.0167, 0, 0.3354], ["Bi", "4c", 0.019, 0.648, 0.7005], ["Bi", "4c", 0.1744, 0.3089, 0.8511], ["Bi", "4c", 0.1761, 0.1439, 0.1942], ["Bi", "4c", 0.1786, 0.5048, 0.1616], ["Bi", "4c", 0.1881, 0.343, 0.5124], ["Mn", "2a", 0, 0.8256, 0], ["O", "4c", 0.0092, 0.4593, 0.258], ["O", "4c", 0.014, 0.1892, 0.7645], ["O", "4c", 0.0999, 0.9261, 0.0028], ["O", "4c", 0.1093, 0.7437, 0.2239], ["O", "4c", 0.1312, 0.071, 0.6204], ["O", "4c", 0.1351, 0.5761, 0.6473], ["O", "4c", 0.1955, 0.6336, 0.002], ["O", "4c", 0.197, 0.0244, 0.3955], ["O", "4c", 0.2463, 0.3166, 0.3765], ["O", "4c", 0.2457, 0.3399, 0.1115]], "relaxed_in": "r²SCAN+U (U = 1.7 eV on Mn)", "starting_structure": "a measured one from the Crystallography Open Database"}, "ground_state": {"method": "r²SCAN+U", "program": "dft", "energy_above_hull_meV_per_atom": 23, "magnetic_order": "ferromagnetic", "kind_of_order_is_decided_in_this_method": false}, "notes_on_the_results": {"notes": ["By Löwdin's projections, Bi1's p orbital along the axis of Vzz holds 0.68 electrons, and the two across it 0.53 each on average; Bi2's p orbital along the axis of Vzz holds 0.69 electrons, and the two across it 0.53 each on average; Bi4's p orbital along the axis of Vzz holds 0.68 electrons, and the two across it 0.53 each on average. These counts move charge from anions to cations, so they compare only between sites with like neighbours, and to about 0.03 electron. In our tests an imbalance of under 0.2 electron followed the gradient poorly.", "Where the asymmetry is near 1, Vzz's sign and axis say little.", "The remaining notes are on the crystal's structure and ground state.", "An atom of Mn has a shortest bond of 1.75 Å, against 1.91 in the starting structure. So it may have ended in a lower spin state than the real crystal's, and then the structure, moments and gap aren't the real one's.", "The crystal's relaxation began in space group I23 with 33 atoms in the primitive cell, and didn't keep that symmetry.", "The magnetic order is undecided, since the lowest states are too close to rank with confidence. The spins lie 8.8 Å or more apart and hardly couple, so they would be paramagnetic at all but the lowest temperatures.", "The gap depends on the order: in r²SCAN+U and on the same k-points, another state, with opposed spins and no net moment, has a gap that is 0.06 eV wider."]}, "run_times": {"this_property": ["r²SCAN+U single point with electric field gradients (33 atoms, 120 k-points, spin-polarised, 800 eV cutoff): 7.1 min on 32 vCPUs (AMD EPYC).", "r²SCAN+U single point (33 atoms, 120 k-points, spin-polarised): 4.4 min on 16 vCPUs (AMD EPYC).", "Together these used 5.0 vCPU-hours."]}}